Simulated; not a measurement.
{"formula": "Ca2B6O11", "space_group": "P2_1/c", "property": "electric field gradients and quadrupole couplings", "method": {"name": "r²SCAN", "program": "dft", "known_error": "In our tests on 74 crystals, 83 quadrupole couplings of various elements lay typically 10% from the measured ones, and within 25% four times in five, though small ones can be far off."}, "notes": ["The gradients are for atoms at rest. Vzz is the tensor's principal value of largest size. A coupling is the size of eQVzz/h, for the isotope's tabulated quadrupole moment Q (Stone, IAEA, INDC(NDS)-0833, 2021). A site's number counts its element's sites in the structure's order.", "The remaining notes are on the crystal's structure and ground state.", "The gap in r²SCAN is typically 20 to 30% too narrow, by our tests."], "caution": "Some of these results are doubtful; see the notes after them.", "values": {"sites": {"Ca1": {"Vzz_1e21_V_per_m2": -2.72, "asymmetry": 0.98, "isotope": "43Ca", "quadrupole_coupling_size_MHz": 2.68, "highest_NQR_line_MHz": 0.515}, "Ca2": {"Vzz_1e21_V_per_m2": 3.62, "asymmetry": 0.29, "isotope": "43Ca", "quadrupole_coupling_size_MHz": 3.57, "highest_NQR_line_MHz": 0.759}, "B1": {"Vzz_1e21_V_per_m2": 0.87, "asymmetry": 0.28, "Vzz_axis": "towards a neighbouring O", "isotope": "11B", "quadrupole_coupling_size_MHz": 0.855, "highest_NQR_line_MHz": 0.433}, "B2": {"Vzz_1e21_V_per_m2": 0.5, "asymmetry": 0.88, "Vzz_axis": "towards a neighbouring O", "isotope": "11B", "quadrupole_coupling_size_MHz": 0.49, "highest_NQR_line_MHz": 0.275}, "B3": {"Vzz_1e21_V_per_m2": -0.47, "asymmetry": 0.59, "Vzz_axis": "at 21° to its shortest bond (to O)", "isotope": "11B", "quadrupole_coupling_size_MHz": 0.462, "highest_NQR_line_MHz": 0.244}, "B4": {"Vzz_1e21_V_per_m2": 2.49, "asymmetry": 0.08, "Vzz_axis": "at 90° to its shortest bond (to O)", "isotope": "11B", "quadrupole_coupling_size_MHz": 2.45, "highest_NQR_line_MHz": 1.23}, "B5": {"Vzz_1e21_V_per_m2": 2.59, "asymmetry": 0.07, "Vzz_axis": "at 88° to its shortest bond (to O)", "isotope": "11B", "quadrupole_coupling_size_MHz": 2.54, "highest_NQR_line_MHz": 1.27}, "B6": {"Vzz_1e21_V_per_m2": -0.46, "asymmetry": 0.95, "Vzz_axis": "at 22° to its shortest bond (to O)", "isotope": "11B", "quadrupole_coupling_size_MHz": 0.45, "highest_NQR_line_MHz": 0.256}, "O1": {"Vzz_1e21_V_per_m2": 10.4, "asymmetry": 0.5, "isotope": "17O", "quadrupole_coupling_size_MHz": 6.41, "highest_NQR_line_MHz": 1.84}, "O2": {"Vzz_1e21_V_per_m2": -8.89, "asymmetry": 1.0, "isotope": "17O", "quadrupole_coupling_size_MHz": 5.5, "highest_NQR_line_MHz": 1.46}, "O3": {"Vzz_1e21_V_per_m2": 7.09, "asymmetry": 0.27, "isotope": "17O", "quadrupole_coupling_size_MHz": 4.39, "highest_NQR_line_MHz": 1.3}, "O4": {"Vzz_1e21_V_per_m2": 8.8, "asymmetry": 0.67, "isotope": "17O", "quadrupole_coupling_size_MHz": 5.45, "highest_NQR_line_MHz": 1.52}, "O5": {"Vzz_1e21_V_per_m2": 7.7, "asymmetry": 0.17, "isotope": "17O", "quadrupole_coupling_size_MHz": 4.77, "highest_NQR_line_MHz": 1.42}, "O6": {"Vzz_1e21_V_per_m2": 7.86, "asymmetry": 0.66, "isotope": "17O", "quadrupole_coupling_size_MHz": 4.87, "highest_NQR_line_MHz": 1.36}, "O7": {"Vzz_1e21_V_per_m2": 9.07, "asymmetry": 0.32, "isotope": "17O", "quadrupole_coupling_size_MHz": 5.62, "highest_NQR_line_MHz": 1.65}, "O8": {"Vzz_1e21_V_per_m2": 8.35, "asymmetry": 0.16, "isotope": "17O", "quadrupole_coupling_size_MHz": 5.17, "highest_NQR_line_MHz": 1.54}, "O9": {"Vzz_1e21_V_per_m2": 9.89, "asymmetry": 0.42, "isotope": "17O", "quadrupole_coupling_size_MHz": 6.12, "highest_NQR_line_MHz": 1.78}, "O10": {"Vzz_1e21_V_per_m2": 8.9, "asymmetry": 0.23, "isotope": "17O", "quadrupole_coupling_size_MHz": 5.51, "highest_NQR_line_MHz": 1.63}, "O11": {"Vzz_1e21_V_per_m2": 8.11, "asymmetry": 0.33, "isotope": "17O", "quadrupole_coupling_size_MHz": 5.02, "highest_NQR_line_MHz": 1.48}}}, "structure": {"cell": {"a": 8.568, "b": 10.724, "c": 8.631, "beta": 111.31}, "sites": [["Ca", "4e", 0.0251, 0.0085, 0.2814], ["Ca", "4e", 0.4157, 0.1615, 0.6406], ["B", "4e", 0.0092, 0.2495, 0.9881], ["B", "4e", 0.196, 0.237, 0.3073], ["B", "4e", 0.24, 0.6157, 0.6212], ["B", "4e", 0.2852, 0.6554, 0.1006], ["B", "4e", 0.287, 0.0635, 0.9599], ["B", "4e", 0.4163, 0.08, 0.267], ["O", "4e", 0.0709, 0.1988, 0.1543], ["O", "4e", 0.0803, 0.6527, 0.6261], ["O", "4e", 0.1142, 0.6351, 0.0287], ["O", "4e", 0.1437, 0.195, 0.4448], ["O", "4e", 0.2199, 0.5506, 0.463], ["O", "4e", 0.2239, 0.1241, 0.8075], ["O", "4e", 0.326, 0.5352, 0.7647], ["O", "4e", 0.3458, 0.7264, 0.6376], ["O", "4e", 0.362, 0.1803, 0.3462], ["O", "4e", 0.3983, 0.5582, 0.1378], ["O", "4e", 0.3997, 0.1189, 0.0959]], "relaxed_in": "r²SCAN", "starting_structure": "a calculated one from the Materials Project"}, "ground_state": {"method": "r²SCAN", "program": "dft", "energy_above_hull_meV_per_atom": 0, "magnetic_order": "none"}, "notes_on_the_results": {"notes": ["By Löwdin's projections, B1's p orbital along the axis of Vzz holds 0.56 electrons, and the two across it 0.59 each on average; B4's p orbital along the axis of Vzz holds 0.52 electrons, and the two across it 0.61 each on average; B5's p orbital along the axis of Vzz holds 0.52 electrons, and the two across it 0.62 each on average. These counts move charge from anions to cations, so they compare only between sites with like neighbours, and to about 0.03 electron. In our tests an imbalance of under 0.2 electron followed the gradient poorly.", "Where the asymmetry is near 1, Vzz's sign and axis say little."]}, "run_times": {"this_property": ["r²SCAN single point with electric field gradients (76 atoms, 60 k-points): 43 s on 16 vCPUs (AMD EPYC).", "r²SCAN single point (76 atoms, 60 k-points): 57 s on 16 vCPUs (AMD EPYC).", "Together these used 27 vCPU-minutes."]}}